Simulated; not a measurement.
{"property": "energy of a planar fault", "host": "InAs", "host_structure": "zinc-blende", "fault": "coherent twin boundary on (1 1 1)", "condition": "2×10²⁰ free electrons per cm³", "series": ["The coherent twin boundary on (1 1 1) in zinc-blende InAs, by free carriers"], "definition": "The energy is the excess over the perfect crystal, for each unit of the fault's area. The twin is a rotated one, which keeps the crystal's polarity. The carriers have a uniform background of opposite charge in place of dopants, in the neutral crystal's lattice. The smearing weakens their binding, and a deep level can draw only on the carriers of this short cell.", "method": "r²SCAN, with plane waves and PAW, in a periodic cell of 40 atoms with no vacuum, and two boundaries in its 71 Å. The stacking defines the structure, so none was searched for. The atoms and the cell relaxed along the normal, keeping the threefold symmetry. The plane waves faded out smoothly about a cutoff of 390 eV, with Gaussian smearing of 0.1 eV, and energies are taken to zero width. It was relaxed on 12×12×1 k-points, and its energy is on 23×23×2. The DFT code's search for lower electronic states ran on each final structure, and included magnetic ones. HSE06, PBEsol and LDA repeated it as single points on r²SCAN's structures, at 300, 300 and 300 eV. The structures were scaled by 0.996 for PBEsol and 0.986 for LDA, which brings the pure host to that functional's own volume. HSE06 took the coarser mesh, and its energies add r²SCAN's change from that to the finer one. There is no spin–orbit coupling, and no vibration or temperature. Neighbours are listed out to 3.23 Å, or to 1.22 times the nearest one's distance if that is more.", "known_errors": "Against measured intrinsic, I2 and single Shockley faults in 20 semiconductors, the median error was 10% (6 mJ/m²) in r²SCAN, 11% in HSE06, 18% in PBEsol and 29% in LDA. r²SCAN missed by a factor of 1.7 to 4.6 in ZnO, where it was low, and in GaN, InN, BeO, ZnS and ZnSe, where it was high. Other stackings' energies weren't checked. Cells half as long again moved 14 faults' energies by 1.2 mJ/m² (0.5%) on average, and at most by 9 (2.5%). The effect of strain or of carriers hasn't been checked against measurements.", "fault_energy_mJ_per_m2": {"r2SCAN": 15.6, "HSE06": 14.2, "PBEsol": 16.9, "LDA": 18.6}, "agreement": "The methods agree on the sign. They span 4.4, or 27% of their mean size.", "at_the_fault_r2SCAN": {"energy_for_each_cell_of_the_plane_meV": 15.7, "area_of_that_cell_ang2": 16.16, "on_the_coarser_mesh_mJ_per_m2": 14.5, "expansion_along_the_normal_ang": 0.007, "layers_by_cubic_or_hexagonal_stacking": "ccccchccccccccchcccc", "nearest_inequivalent_atoms": [{"element": "In", "height_ang": -4.86, "stacking": "cubic", "neighbours_ang": "4 As at 2.645", "bader_charge_e": 0.84}, {"element": "As", "height_ang": -2.21, "stacking": "cubic", "neighbours_ang": "4 In at 2.647", "bader_charge_e": -0.86}, {"element": "In", "height_ang": -1.33, "stacking": "hexagonal", "neighbours_ang": "3 As at 2.647, 1 As at 2.654", "bader_charge_e": 0.84}, {"element": "As", "height_ang": 1.33, "stacking": "hexagonal", "neighbours_ang": "3 In at 2.645, 1 In at 2.654", "bader_charge_e": -0.85}, {"element": "In", "height_ang": 2.21, "stacking": "cubic", "neighbours_ang": "4 As at 2.645", "bader_charge_e": 0.84}, {"element": "As", "height_ang": 4.85, "stacking": "cubic", "neighbours_ang": "4 In at 2.645", "bader_charge_e": -0.85}]}, "perfect_crystal_r2SCAN": {"space_group": "F-43m (216)", "unstrained_cell_to_which_the_indices_refer": {"a_ang": 6.109, "b_ang": 6.109, "c_ang": 6.109, "alpha": 90.0, "beta": 90.0, "gamma": 90.0}, "bulk_modulus_at_fixed_shape_and_sites_GPa": 57, "unstrained_gap_eV": 0.09, "atoms": [{"element": "As", "neighbours_ang": "4 In at 2.645", "bader_charge_e": -0.85}, {"element": "In", "neighbours_ang": "4 As at 2.645", "bader_charge_e": 0.84}]}, "structure_r2SCAN": {"space_group": "P6_3mc (186)", "cell_ang": [[4.32, 0.0, 0.0], [2.16, 3.741, 0.0], [0.0, 0.0, 70.557]], "atoms_ang": ["In 0.000 0.000 -0.007", "As 0.000 0.000 2.638", "In 4.320 2.494 3.520", "As 4.320 2.494 6.165", "In 2.160 1.247 7.047", "As 2.160 1.247 9.692", "In 0.000 0.000 10.574", "As 0.000 0.000 13.219", "In 4.320 2.494 14.100", "As 4.320 2.494 16.744", "In 2.160 1.247 17.631", "As 2.160 1.247 20.285", "In 4.320 2.494 21.165", "As 4.320 2.494 23.810", "In 0.000 0.000 24.690", "As 0.000 0.000 27.336", "In 2.160 1.247 28.217", "As 2.160 1.247 30.862", "In 4.320 2.494 31.744", "As 4.320 2.494 34.389", "In 0.000 0.000 35.271", "As 0.000 0.000 37.916", "In 2.160 1.247 38.798", "As 2.160 1.247 41.444", "In 4.320 2.494 42.325", "As 4.320 2.494 44.971", "In 0.000 0.000 45.852", "As 0.000 0.000 48.497", "In 2.160 1.247 49.378", "As 2.160 1.247 52.023", "In 4.320 2.494 52.909", "As 4.320 2.494 55.563", "In 2.160 1.247 56.444", "As 2.160 1.247 59.088", "In 0.000 0.000 59.969", "As 0.000 0.000 62.614", "In 4.320 2.494 63.495", "As 4.320 2.494 66.141", "In 2.160 1.247 67.022", "As 2.160 1.247 69.668"]}, "notes_on_the_results": {"doubts": ["In HSE06 the DFT code warned of excitonic_instability. That is a numerical caution on a cell with little or no gap, and not a finding."]}, "run_times": ["r²SCAN relaxation of the perfect crystal, in the DFT code (2 atoms): 10 s on 8 vCPUs (AMD EPYC).", "r²SCAN relaxation of a fault, with single points of it and of the perfect crystal, in the DFT code (40 atoms): 1,422 s on 16 vCPUs (AMD EPYC 9755).", "HSE06 single points on r²SCAN's structures, in the DFT code (40 atoms): 947 s on 32 vCPUs (Intel Xeon).", "PBEsol search for the perfect crystal's volume, in the DFT code (2 atoms): 4 s on 8 vCPUs (AMD EPYC).", "PBEsol single points on r²SCAN's structures, in the DFT code (40 atoms): 818 s on 16 vCPUs (AMD EPYC 9755).", "LDA search for the perfect crystal's volume, in the DFT code (2 atoms): 4 s on 8 vCPUs (AMD EPYC).", "LDA single points on r²SCAN's structures, in the DFT code (40 atoms): 370 s on 16 vCPUs (AMD EPYC)."]}